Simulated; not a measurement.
{"formula": "NaNd3GeS7", "space_group": "P6_3", "property": "Bader charges", "method": {"name": "r²SCAN, with Bader's analysis of the density", "program": "our DFT code", "known_error": "In our tests on ten compounds of lanthanides with 4f in the core, our DFT code's charge on the lanthanide was 0.03 to 0.08 e higher than VASP's, and no other element's differed by more."}, "notes": ["Sites are numbered by element in the order of the structure's list, and are given only where an element's atoms differ by 0.05 e or more.", "A Bader charge is not an oxidation state: in a salt it's usually smaller, and in an alloy it also counts how the atoms share the space.", "Our own script averages the atoms' charges, and gives any maximum of the density on a bond between two like atoms of a non-metal or metalloid to those atoms.", "The remaining notes are on the crystal's structure and ground state.", "Nd is calculated as trivalent, with its 4f electrons held in the core, so their moment and levels are left out. Its PAW file is pslibrary's, regenerated with an added f projector that was set by agreement with VASP.", "The gap in r²SCAN is usually too narrow, but the 4f levels that are left out, above all Pr's and Tb's, can really lie inside a wide gap, and make the real one narrower still."], "values": {"mean_charges_e": {"Na": 0.82, "Nd": 1.99, "Ge": 1.44, "S": -1.18}, "charges_of_unlike_sites_e": {"S1": -1.05, "S2": -1.36, "S3": -1.04}, "mean_basin_volumes_Å3": {"Na": 7.7, "Nd": 19.0, "Ge": 11.9, "S": 27.3}}, "structure": {"cell": {"a": 10.282, "c": 5.846}, "sites": [["Na", "2a", 0, 0, 0], ["Nd", "6c", 0.127, 0.3603, 0.2702], ["Ge", "2b", "1/3", "2/3", 0.8542], ["S", "2b", "1/3", "2/3", 0.4806], ["S", "6c", 0.0915, 0.2576, 0.7482], ["S", "6c", 0.1075, 0.5874, 0.0082]], "relaxed_in": "r²SCAN", "starting_structure": "a calculated one from the Materials Project"}, "ground_state": {"method": "r²SCAN", "program": "our DFT code", "energy_above_hull_meV_per_atom": 3, "magnetic_order_without_4f_moments": "none"}, "run_times": {"this_property": ["Our DFT code, r²SCAN single point with Bader charges (24 atoms, 112 k-points): 22 s on 16 vCPUs (AMD EPYC)."]}}